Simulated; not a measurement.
{"formula": "Cs4RuO4", "space_group": "C2/m", "property": "lattice thermal conductivity", "of": {"temperature_K": 300}, "method": {"name": "the phonons' Boltzmann equation with three-phonon, four-phonon and isotope scattering but none by spins, and wave-like tunnelling between branches, on forces from r²SCAN+rVV10", "program": "The DFT code, phono3py 4.13 and FourPhonon 1.3, with our own scripts for the force constants", "known_error": "In our test of r²SCAN near 300 K on 7 crystals with such strongly damped phonons, it was typically a factor of 1.4 from the measured value, and mostly too low. None of those was a metal or a magnet, or held hydrogen."}, "notes": ["The crystal is taken as perfectly ordered, and any mixing of its elements on one kind of site, as in a solid solution, would usually lower the conductivity, and greatly if their masses differ widely.", "The conductivity is a mean over directions, for the perfect lattice as it is at 0 K, whether or not that survives to this temperature.", "The force constants were fitted to the forces in 78 randomly displaced supercells, with Born charges found by perturbation theory with PBEsol+U, on the crystal as relaxed in that, with a U of 3.5 eV on Ru.", "The strongest bonds set the cubic forces' share, which says little of a loosely held atom.", "The carriers' medians are weighted by the heat that each mode carries, and that of the free path needn't be the product of the other two. These medians follow whichever modes still carry the heat, so more scattering can raise them.", "Branches are counted from the lowest at each wavevector.", "The phonons' mesh has 1,134 wavevectors, and a listed mode's share of the heat is that of all its equivalent wavevectors together. The modes nearest Γ also stand for the longer waves that the mesh misses, so their shares, and those of the lowest frequencies, depend on the mesh. The four-phonon rates are sampled at random, so the lifetime and share of a mode that is scattered mostly that way can be far off.", "Tunnelling between branches is in the conductivity, and is left out of the shares of the heat and of the medians.", "An element's sites are numbered in the order in which the structure lists them.", "The heat capacity and the diffusivity too are the vibrations' alone.", "Wavevectors q are in the reciprocal axes of the conventional cell.", "The remaining notes are on the crystal's structure and ground state.", "Without a U, the gap in r²SCAN+rVV10 of a compound with moments on an open d shell can be several times too narrow.", "r²SCAN+rVV10 can choose the wrong magnetic order, or give one to a crystal that really has none."], "caution": "Some of these results are doubtful; see the notes after them.", "values": {"conductivity_W_per_m_K": 0.92, "conductivity_by_axis_W_per_m_K": {"a": 0.75, "b": 1.1, "c": 0.87}, "principal_conductivities_W_per_m_K": [0.7, 1.0, 1.1], "isotopically_pure_conductivity_W_per_m_K": 0.92, "conductivity_in_100_nm_grains_W_per_m_K": 0.8, "conductivity_by_axis_within_one_100_nm_grain_W_per_m_K": {"a": 0.65, "b": 0.95, "c": 0.73}, "frequency_below_which_heat_is_carried_in_100_nm_grains_cm-1": {"50%": 40, "90%": 315}, "percent_of_heat_by_the_lowest_three_branches_in_100_nm_grains": 61, "lattice_thermal_diffusivity_mm2_per_s": 0.59, "isochoric_heat_capacity_MJ_per_m3_K": 1.55, "heat_carriers": {"median_free_path_nm": 7.5, "median_speed_km_per_s": 1.5, "median_lifetime_ps": 4.7, "percent_of_heat_capacity_that_carries_half_the_heat": 1.6}, "frequency_below_which_heat_is_carried_cm-1": {"50%": 34, "90%": 280}, "percent_of_heat_by_frequency_cm-1": {"0 to 50": 66, "50 to 100": 18, "100 to 150": 3, "150 to 200": 0, "200 to 250": 0, "250 to 300": 2, "300 to 350": 5, "over 350": 5}, "percent_of_heat_by_branch": {"1": 16, "2": 26, "3": 24, "4": 2, "5": 3, "6": 3, "7 to 27": 25}, "modes_that_carry_the_most_heat": [{"branch": 3, "at": "q = (0, 0, 1/9)", "equivalent_wavevectors": 2, "frequency_cm-1": 20, "speed_km_per_s": 3.3, "lifetime_ps": 26, "percent_of_heat": 2.5}, {"branch": 3, "at": "q = (1/7, 0, 0)", "equivalent_wavevectors": 2, "frequency_cm-1": 16, "speed_km_per_s": 3.4, "lifetime_ps": 30, "percent_of_heat": 2.4}, {"branch": 3, "at": "q = (0, 1/9, 0)", "equivalent_wavevectors": 2, "frequency_cm-1": 21, "speed_km_per_s": 3.7, "lifetime_ps": 16, "percent_of_heat": 1.9}, {"branch": 2, "at": "q = (1/7, 1/9, 0)", "equivalent_wavevectors": 4, "frequency_cm-1": 14, "speed_km_per_s": 2.2, "lifetime_ps": 28, "percent_of_heat": 1.9}, {"branch": 3, "at": "q = (1/7, 0, −1/9)", "equivalent_wavevectors": 2, "frequency_cm-1": 16, "speed_km_per_s": 2.5, "lifetime_ps": 33, "percent_of_heat": 1.7}, {"branch": 3, "at": "q = (0, 1/9, 1/9)", "equivalent_wavevectors": 4, "frequency_cm-1": 26, "speed_km_per_s": 3.1, "lifetime_ps": 11, "percent_of_heat": 1.6}, {"branch": 2, "at": "q = (0, 0, 1/9)", "equivalent_wavevectors": 2, "frequency_cm-1": 9, "speed_km_per_s": 1.6, "lifetime_ps": 71, "percent_of_heat": 1.6}, {"branch": 3, "at": "q = (1/7, 1/9, −1/9)", "equivalent_wavevectors": 4, "frequency_cm-1": 26, "speed_km_per_s": 3.1, "lifetime_ps": 10, "percent_of_heat": 1.4}], "heat_capacity_weighted_anharmonic_linewidth_percent_of_frequency": 5.9, "cubic_forces_at_classical_thermal_displacements_percent_of_harmonic": 25, "four_phonon_percent_of_heat_carrying_phonons_scattering": 19, "tunnelling_percent_of_conductivity": 17}, "structure": {"cell": {"a": 10.26, "b": 6.649, "c": 6.573, "beta": 107.57}, "sites": [["Cs", "4i", 0.1888, 0, 0.5883], ["Cs", "4i", 0.3819, 0, 0.1579], ["Ru", "2a", 0, 0, 0], ["O", "8j", 0.1022, 0.2012, 0.184]], "relaxed_in": "r²SCAN+rVV10", "starting_structure": "a calculated one, made by putting other elements into a structure from the Materials Project or the Crystallography Open Database and relaxing it with the learned potential PET-OMat"}, "ground_state": {"method": "r²SCAN+rVV10", "program": "dft", "energy_above_hull_meV_per_atom": 0, "magnetic_order": "antiferromagnetic", "kind_of_order_is_decided_in_this_method": false}, "notes_on_the_results": {"notes": ["The direction of the lowest principal value lies 25° from a.", "The forces are those of the antiferromagnetic state that was calculated, at 0 K. Its spins then have less symmetry than the crystal, so the fit averages the force constants over their domains, and misses the harmonic forces by 1.3%. Heat that the spins carry is left out, and so is their scattering of phonons. That scattering would lower the lattice's part, above all where the spins are disordered. In our test at 300 K, MnF₂, MnO and MnTe, and NiO and Fe₂O₃ with a U, came out at 0.7 to 1.4 times their measured conductivities, but Cr₂O₃ at 3.4 times.", "The conductivity would be 22% higher without four-phonon scattering, and unchanged in the relaxation-time approximation.", "Our own correction for the longest sound waves, which phono3py's mesh samples poorly, gives 9% of the conductivity.", "The grains' walls are taken to scatter every phonon. The conductivity in grains includes 0.16 W/(m K) of tunnelling, which was calculated again with the walls' scattering added to the modes' widths. The values by axis within one grain include tunnelling.", "Tunnelling isn't calculated again for the mean values without four-phonon scattering and with one isotope of each element, but is held at 0.16 W/(m K).", "By the fitted force constants, the lowest optical mode at Γ is 59 cm⁻¹, with 95% of its kinetic energy on Cs (73% on Cs2 and 23% on Cs1); and the lowest mode of the waves that double the cell, at the zone-boundary point q = (1, 0, 0), is 26 cm⁻¹, moving the atoms mostly along b, with 86% of its kinetic energy on Cs (66% on Cs1 and 20% on Cs2) and 14% on O. Under 40 cm⁻¹ the fit can be off by tens of cm⁻¹, and can hide a weak instability. A mode can be low because its atoms are heavy, so these shares needn't show which atom is held most loosely.", "At 300 K its phonons are strongly damped. Heat then also shifts their frequencies, which is left out, and can change the value by a third or more.", "A separate calculation of its harmonic spectrum, by frozen waves, found no imaginary mode at its own wavevectors.", "The remaining notes are on the crystal's structure and ground state.", "The magnetic order is undecided, since the lowest states are too close to rank with confidence.", "The gap depends on the order: in r²SCAN+rVV10 and on the same k-points, another state, with a net moment of 2.0 μB per formula unit, has a gap that is 0.12 eV narrower.", "The ground state leaves out spin–orbit coupling, which is strong on Ru, and can change or remove the moments, and with them the order and any gap."]}, "run_times": {"this_property": ["Drawing of randomly displaced supercells: 2 s on 4 vCPUs (AMD EPYC).", "r²SCAN+rVV10 single point, 82 runs (spin-polarised): from 18 s (72 atoms, 4 k-points) to 3.0 min (90 atoms, 6 k-points) on 16 vCPUs, summing to 84 min.", "PBEsol+U single point, 4 runs (18 atoms, spin-polarised): from 10 s (18 k-points, light settings) to 21 s (24 k-points) on 4 vCPUs (Intel Xeon), summing to 57 s.", "PBEsol+U single point, 2 runs (18 atoms, spin-polarised): 22 s (128 k-points) and 22 s (96 k-points) on 16 vCPUs (Intel Xeon).", "PBEsol+U search for the lowest filling of the orbitals, 2 runs (18 atoms, 8 k-points, spin-polarised, light settings): 14 to 30 s each on 4 vCPUs (Intel Xeon).", "PBEsol+U relaxation (18 atoms, 54 k-points, spin-polarised, 5 steps): 19 s on 16 vCPUs (Intel Xeon).", "PBEsol+U single point with band energies, 2 runs (18 atoms, 96 k-points, spin-polarised): 30 s (bands at 48 k-points) and 48 s (bands at 185 k-points) on 16 vCPUs (Intel Xeon).", "PBEsol+U DFPT permittivity and Born charges with their ground state (18 atoms, 60 k-points, further k-points of its own for the field's response, spin-polarised): 1.7 min on 16 vCPUs (Intel Xeon).", "phono3py and FourPhonon, phonon Boltzmann transport with three-phonon scattering and randomly sampled four-phonon processes, after a fit of force constants to given forces (9 atoms, 1,134 three-phonon q-points): 6.3 min on 16 vCPUs (AMD EPYC).", "Together these used 25 vCPU-hours."]}}